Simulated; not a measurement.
{"formula": "CuAl(SO4)2", "space_group": "C2/m", "property": "lattice thermal conductivity", "of": {"temperature_K": 300}, "method": {"name": "harmonic phonons by finite displacements in r²SCAN", "program": "Our DFT code for the forces and phonopy 4.13 for the interpolation, with our own scripts for the force constants and sums", "known_error": "In our tests of r²SCAN, 11 of 136 crystals with a measured structure had an imaginary mode, and in 7 crystals whose lowest mode was at 20i to 73i cm⁻¹, VASP's lay within 9 cm⁻¹ of it."}, "notes": ["Wavevectors q are in the reciprocal axes of the conventional cell.", "The remaining notes are on the crystal's structure and ground state.", "r²SCAN binds monovalent Cu in oxides too weakly against divalent Cu and the metal, by about 0.1 eV for each Cu atom in our test against measurement. So it makes Cu₂O unstable against CuO and Cu, though the real one is stable.", "r²SCAN puts Cu's and Ag's filled d levels too high, so such a compound's gap is typically 0.8 to 1.5 eV too narrow, and can close."], "values": {"conductivity_W_per_m_K": null}, "structure": {"cell": {"a": 8.053, "b": 5.039, "c": 7.517, "beta": 100.28}, "sites": [["Cu", "2a", 0, 0, 0], ["Al", "2c", 0, 0, 0.5], ["S", "4i", 0.3196, 0, 0.2966], ["O", "4i", 0.2119, 0, 0.4353], ["O", "4i", 0.2252, 0, 0.1123], ["O", "8j", 0.0706, 0.262, 0.6786]], "relaxed_in": "r²SCAN", "starting_structure": "a calculated one, made by putting other elements into a structure from the Materials Project or the Crystallography Open Database and relaxing it with the learned potential PET-OMat"}, "ground_state": {"method": "r²SCAN", "program": "our DFT code", "energy_above_hull_meV_per_atom": 44, "magnetic_order": "none"}, "notes_on_the_results": {"notes": ["No conductivity was calculated, since the Boltzmann equation needs every phonon to be real.", "There are imaginary modes at 3 of the 6 wavevectors that were calculated. The lowest calculated mode is 63i cm⁻¹ at the zone-boundary point q = (1, 0, 0). It has 97% of its kinetic energy on O. O moves furthest. So the crystal would distort at 0 K, unless zero-point motion prevents it. Heat can make such a structure stable, which harmonic phonons can't show."]}, "run_times": {"this_property": ["Our DFT code, r²SCAN single point, 27 runs (12 atoms, 128 k-points): 18 to 29 s each on 4 vCPUs (AMD EPYC), summing to 10 min.", "Our DFT code, r²SCAN single point, 74 runs (24 atoms, 64 k-points): 8 to 15 s each on 16 vCPUs (AMD EPYC), summing to 14 min.", "Our DFT code, r²SCAN DFPT permittivity and Born charges with their ground state (12 atoms, 64 k-points, further k-points of its own for the field's response): 12 s on 16 vCPUs (AMD EPYC).", "phonopy, phonon spectrum and thermal properties from given force constants (12 atoms): 4 s on 4 vCPUs (AMD EPYC).", "phonopy, phonon density of states from given force constants (12 atoms): 2 s on 4 vCPUs (AMD EPYC).", "Together these used 4.6 vCPU-hours."]}}